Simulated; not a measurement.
{"material": "Al0.67Sc0.33N with Ga on 8.33% of the cation sites, as a (0001) film at +1% biaxial strain", "series": ["Al0.67Sc0.33N with 4 X on cation sites, in a cell of 48 formula units, as a film at +1% strain: the element X changes", "Al0.67Sc0.33N with 4 Ga on cation sites, in a cell of 48 formula units, as a film: the strain changes", "Al0.67Sc0.33N with n Ga on cation sites, in a cell of 48 formula units, as a film at +1% strain: the number n changes"], "method": "Plane-wave PAW DFT in our DFT code, with static nuclei, in a neutral periodic cell of 48 formula units, Al28Sc16Ga4N48. Structures were searched with the learned potential PET-MAD, which also proposed the steps, and relaxed on r²SCAN+rVV10's forces at the k-point (¼, ¼, ¼). Values in r²SCAN, PBEsol and LDA are each relaxed again in that functional, on its own lattice, and HSE06's are single points on the r²SCAN+rVV10 structures. Energies, gaps and charges are taken on four k-points that include Γ, after a search for lower electronic states, which also tries spin in the main method, and in the others if the gap is narrow. A gap is between the last filled and the first empty level there, a defect's included. The smooth cutoff is centred at 570 eV, or 510 eV in HSE06. The film is a bulk cell with no surfaces, whose plane is held at this strain from the same composition's stress-free wurtzite phase (positive is tensile). Its height is free. The cations are in one fixed quasi-random arrangement. Coordinations are Hoppe's effective ones, with their weighted bond lengths. The dopants' and vacancies' sites aren't searched again in the reversed state, so it can differ in energy. Uniform reversal is a climbing elastic band on which the columns of atoms along c are held in step. The atoms are otherwise free. A barrier is its top over the starting state. That top wasn't tested for a second unstable direction, so a lower way may lie beside it. The polarisation is half the charge that a reversal moves along c, by Berry phases. Those phases, and the images' and the reversed state's energies, are at (¼, ¼, ¼). The steepest slope is the field along c at which the band's own path would run downhill throughout. Nothing is relaxed in a field, so it only estimates the intrinsic coercive field. Real films switch by nuclei and moving walls, at lower fields. The free path holds no atoms, and its barrier depends on the cell's size. It was searched with PET-MAD, on which its way between the saddles rests. The other methods have only the saddle that is highest in the main one.", "known_errors": ["The checks against measurements give mean differences, for r²SCAN+rVV10 unless another method is named. Our marks were set beforehand. A value's is in brackets, and changes between compositions or stresses have to be within 50% of their size, with 80% going the right way.", "The polarisation, against the remanent one of AlScN, AlBN, AlYN, AlGdN, GaScN and ZnMgO films: 7% off on 15 values (mark 10%); the changes are 37% off; 6 of 6 go the right way. This met our marks.", "The steepest slope of a uniform reversal's energy against its polarisation, in stress-free cells, against alloy films' coercive fields: 4.0 times as large on 9 values (mark 50%). This missed our marks. In clamped AlScN it's 6 times. Films switch by nuclei and moving walls.", "That slope's relative changes, against those of coercive fields: the changes are 39% off; 12 of 14 go the right way. This met our marks.", "Barriers have no measured values. Other dopants weren't checked, nor the effects of vacancies.", "VASP's r²SCAN+rVV10 differs by 1% on 6 barriers (of 228 meV per formula unit on average).", "In undoped crystals, on 24 barriers (of 409 meV per formula unit on average), the differences from the RPA are 3% for r²SCAN+rVV10, 4% for r²SCAN, 8% for PBEsol, 4% for LDA and 2% for HSE06.", "The free path is searched twice, the second time harder, and the lower sound one is kept. ", "Our DFT code warns that the Berry phases' mesh is coarse, but 2×2×4 k-points changed 7 polarisations by 0.2% at most.", "Another quasi-random arrangement of the dopants changed 12 uniform barriers by 4% on average, and 19 meV per formula unit at most."], "starting_state": {"r²SCAN+rVV10": {"a_A": 3.299, "c_A": 4.955, "c_over_a": 1.502, "mean_u": 0.3999, "least_and_most_buckling_of_a_column_A": [0.31, 0.6], "volume_per_cation_site_A3": 23.35, "by_element": {"Al": {"coordination": 4.0, "bond_A": 1.913, "bader_charge_e": 2.49}, "Sc": {"coordination": 4.0, "bond_A": 2.084, "bader_charge_e": 1.89}, "Ga": {"coordination": 4.0, "bond_A": 1.966, "bader_charge_e": 1.63}, "N": {"coordination": 3.8, "bond_A": 1.958, "bader_charge_e": -2.22}}, "mean_stress_in_the_plane_GPa": 2.8}, "gap_eV": {"r²SCAN+rVV10": 3.46, "HSE06": 4.32}}, "uniform_reversal": {"by the layered hexagonal structure": {"motion": "Each buckled layer flattens, and buckles the other way.", "barrier_meV_per_formula_unit": {"r²SCAN+rVV10": 183.5, "r²SCAN": 195.0, "PBEsol": 147.0, "LDA": 138.9, "HSE06": 184.5}, "polarisation_uC_per_cm2": {"r²SCAN+rVV10": 104.4, "r²SCAN": 105.5, "PBEsol": 102.4, "LDA": 102.1}, "steepest_slope_as_a_field_there_and_back_MV_per_cm": {"r²SCAN+rVV10": [18.8, 18.8], "r²SCAN": [19.6, 19.6], "PBEsol": [15.6, 15.7], "LDA": [15.4, 15.4]}, "reversed_state's_energy_meV_per_formula_unit": {"r²SCAN+rVV10": 2.4, "r²SCAN": 2.3, "PBEsol": 2.4, "LDA": 2.7}, "r²SCAN+rVV10": {"anions'_mean_travel_against_the_cations_A": 0.994, "effective_charge_of_an_anion_over_that_travel_e": -3.06, "images": {"charge_switched_uC_per_cm2": [0.0, 7.5, 17.7, 31.1, 49.8, 75.7, 105.0, 134.0, 159.5, 178.2, 191.5, 201.5, 208.9], "energy_meV_per_formula_unit": [0.0, 8.4, 33.2, 69.6, 116.3, 163.3, 183.0, 163.8, 117.9, 71.6, 35.1, 10.7, 2.4], "largest_force_left_eV_per_A": 0.03}}, "top": {"r²SCAN+rVV10": {"a_A": 3.299, "c_A": 4.476, "c_over_a": 1.357, "mean_u": 0.5007, "least_and_most_buckling_of_a_column_A": [-0.01, 0.0], "volume_per_cation_site_A3": 21.09, "by_element": {"Al": {"coordination": 3.7, "bond_A": 1.886, "bader_charge_e": 2.52}, "Sc": {"coordination": 4.5, "bond_A": 2.061, "bader_charge_e": 1.86}, "Ga": {"coordination": 3.5, "bond_A": 1.906, "bader_charge_e": 1.68}, "N": {"coordination": 3.8, "bond_A": 1.936, "bader_charge_e": -2.23}}, "mean_stress_in_the_plane_GPa": -19.0}, "gap_eV": {"r²SCAN+rVV10": 1.86, "HSE06": 2.65}}}}, "lowest_free_path_found": {"search": "PET-MAD relaxed 10 paths, towards 1 reversed state. The one that was kept, by its r²SCAN+rVV10 top, began as the route by the layered hexagonal structure, taken by single columns. It has 18 high summits in PET-MAD, of which r²SCAN+rVV10 refined 1.", "barrier_meV_per_formula_unit": {"r²SCAN+rVV10": 59.9, "r²SCAN": 58.3, "PBEsol": 56.3, "LDA": 56.8, "HSE06": 57.0}, "r²SCAN+rVV10": {"barrier_eV_per_cell": 2.88, "barrier_over_the_lowest_uniform_one": 0.33, "columns_at_the_top": {"under a fifth of the way": 8, "on their way": 1, "over four fifths of the way": 15}}, "top": {"r²SCAN+rVV10": {"a_A": 3.299, "c_A": 4.96, "c_over_a": 1.504, "mean_u": 0.5276, "least_and_most_buckling_of_a_column_A": [-0.59, 0.59], "volume_per_cation_site_A3": 23.37, "by_element": {"Al": {"coordination": 3.9, "bond_A": 1.901, "bader_charge_e": 2.49}, "Sc": {"coordination": 4.0, "bond_A": 2.087, "bader_charge_e": 1.89}, "Ga": {"coordination": 3.9, "bond_A": 1.95, "bader_charge_e": 1.64}, "N": {"coordination": 3.7, "bond_A": 1.948, "bader_charge_e": -2.22}}, "mean_stress_in_the_plane_GPa": 0.3}, "gap_eV": {"r²SCAN+rVV10": 3.14, "HSE06": 4.01}}}, "changes": {"from": "Al0.67Sc0.33N with Ga on 8.33% of the cation sites, as a (0001) film at 0% biaxial strain", "the barrier to uniform reversal by the layered hexagonal structure, in meV per formula unit": {"r²SCAN+rVV10": -61.3, "r²SCAN": -61.0, "PBEsol": -58.7, "LDA": -59.9, "HSE06": -60.7, "methods_agree_on_the_sign": "yes"}, "the barrier on the lowest free path found, in meV per formula unit": {"r²SCAN+rVV10": -7.7, "r²SCAN": -6.6, "PBEsol": -8.7, "LDA": -9.7, "HSE06": -6.9, "methods_agree_on_the_sign": "yes"}, "the polarisation that reverses by the layered hexagonal structure, in μC/cm²": {"r²SCAN+rVV10": -7.1, "r²SCAN": -6.7, "PBEsol": -7.6, "LDA": -8.3, "methods_agree_on_the_sign": "yes"}}, "r²SCAN+rVV10_structure_at_the_top_by_the_layered_hexagonal_structure": {"cell_A": [[9.896, 0.0, 0.0], [0.0, 11.427, 0.0], [0.0, 0.0, 8.951]], "fractional_positions": {"Al": "0.9998 0.0141 0.9727; 0.1615 0.2484 0.9758; 0.9977 0.1622 0.2330; 0.9939 0.0062 0.4762; 0.1587 0.2478 0.4735; 0.9930 0.1684 0.7165; 0.1616 0.9266 0.2280; 0.9907 0.4993 0.4754; 0.9937 0.6696 0.7191; 0.1598 0.9227 0.7205; 0.3318 0.1657 0.2273; 0.5010 0.4079 0.2335; 0.5055 0.2460 0.4759; 0.3346 0.4964 0.9754; 0.5030 0.7424 0.9694; 0.5047 0.9187 0.2295; 0.5092 0.7504 0.4800; 0.5077 0.9139 0.7205; 0.8348 0.2462 0.9767; 0.6677 0.1611 0.2332; 0.6719 0.9983 0.4762; 0.8306 0.2469 0.4735; 0.6723 0.1617 0.7193; 0.8377 0.9245 0.2306; 0.6713 0.4996 0.4753; 0.8313 0.7547 0.4775; 0.6758 0.6701 0.7186; 0.8377 0.9214 0.7182", "Sc": "0.1633 0.4107 0.2262; 0.9982 0.4961 0.9670; 0.1646 0.7572 0.9731; 0.1574 0.7541 0.4739; 0.3347 0.9965 0.9758; 0.5033 0.2503 0.9810; 0.3381 0.9998 0.4741; 0.3287 0.1685 0.7239; 0.5103 0.4160 0.7238; 0.3375 0.6671 0.2252; 0.3330 0.4922 0.4770; 0.3351 0.6703 0.7241; 0.6699 0.9984 0.9743; 0.8286 0.4100 0.2280; 0.8324 0.7577 0.9708; 0.6695 0.6668 0.2297", "Ga": "0.1584 0.4146 0.7200; 0.9980 0.6751 0.2235; 0.8336 0.4123 0.7201; 0.6657 0.4993 0.9773", "N": "0.9985 0.0036 0.2293; 0.1633 0.2331 0.2300; 0.9948 0.1676 0.4761; 0.1478 0.4104 0.4695; 0.9986 0.0067 0.7202; 0.1492 0.2517 0.7205; 0.9983 0.1739 0.9741; 0.1773 0.4092 0.9787; 0.9952 0.5127 0.2252; 0.1607 0.7632 0.2250; 0.9835 0.6608 0.4863; 0.1537 0.9292 0.4736; 0.9963 0.5032 0.7191; 0.1536 0.7598 0.7222; 0.9985 0.6667 0.9580; 0.1526 0.9305 0.9756; 0.3370 0.0000 0.2275; 0.5012 0.2432 0.2318; 0.3323 0.1801 0.4749; 0.5147 0.4073 0.4782; 0.3355 0.9867 0.7231; 0.5137 0.2403 0.7246; 0.3218 0.1715 0.9768; 0.4988 0.4243 0.9787; 0.3433 0.4896 0.2295; 0.5032 0.7617 0.2289; 0.3434 0.6724 0.4764; 0.5163 0.9114 0.4783; 0.3252 0.4930 0.7237; 0.5166 0.7525 0.7212; 0.3420 0.6592 0.9740; 0.5029 0.8997 0.9724; 0.6683 0.9986 0.2313; 0.8328 0.2336 0.2322; 0.6674 0.1618 0.4738; 0.8323 0.4112 0.4727; 0.6709 0.9992 0.7200; 0.8306 0.2459 0.7185; 0.6785 0.1694 0.9790; 0.8221 0.4058 0.9764; 0.6539 0.4926 0.2399; 0.8407 0.7648 0.2300; 0.6713 0.6668 0.4766; 0.8357 0.9194 0.4774; 0.6816 0.5103 0.7129; 0.8333 0.7581 0.7192; 0.6612 0.6615 0.9718; 0.8492 0.9293 0.9726"}}, "run_times": ["one route's r²SCAN+rVV10 relaxations and elastic bands in our DFT code, with starts and steps from PET-MAD (96 atoms): 448 s on 8 vCPUs (AMD EPYC).", "a search for paths with PET-MAD, and its r²SCAN+rVV10 saddles in our DFT code, 2 runs (96 atoms): 2,081 to 5,527 s each on 16 vCPUs (AMD EPYC, Intel Xeon).", "r²SCAN+rVV10 single points in our DFT code, with a search for lower electronic states and Bader charges (96 atoms): 1,602 s on 8 vCPUs (Intel Xeon).", "the phases, bands and saddle relaxed again in r²SCAN, in our DFT code, with steps from PET-MAD (96 atoms): 816 s on 8 vCPUs (Intel Xeon).", "r²SCAN single points in our DFT code, with a search for lower electronic states (96 atoms): 196 s on 8 vCPUs (AMD EPYC).", "the phases, bands and saddle relaxed again in PBEsol, in our DFT code, with steps from PET-MAD (96 atoms): 611 s on 8 vCPUs (Intel Xeon).", "PBEsol single points in our DFT code, with a search for lower electronic states (96 atoms): 136 s on 8 vCPUs (Intel Xeon).", "the phases, bands and saddle relaxed again in LDA, in our DFT code, with steps from PET-MAD (96 atoms): 841 s on 8 vCPUs (Intel Xeon).", "LDA single points in our DFT code, with a search for lower electronic states (96 atoms): 131 s on 8 vCPUs (Intel Xeon).", "HSE06 single points in our DFT code, with a search for lower electronic states (96 atoms): 926 s on 16 vCPUs (Intel Xeon).", "r²SCAN+rVV10 single points in our DFT code, with a search for lower electronic states and Berry phases (96 atoms): 1,127 s on 8 vCPUs (Intel Xeon).", "r²SCAN single points in our DFT code, with a search for lower electronic states and Berry phases (96 atoms): 371 s on 8 vCPUs (AMD EPYC).", "PBEsol single points in our DFT code, with a search for lower electronic states and Berry phases (96 atoms): 298 s on 8 vCPUs (Intel Xeon).", "LDA single points in our DFT code, with a search for lower electronic states and Berry phases (96 atoms): 94 s on 8 vCPUs (AMD EPYC)."]}